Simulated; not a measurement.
{"formula": "CaSi2O5", "space_group": "P-1", "property": "thermal expansion", "method": {"name": "the quasi-harmonic approximation to first order (Grüneisen's relation), by finite displacements in r²SCAN", "program": "The DFT code for the forces and stresses, with our own scripts for the phonons and their sums", "known_error": "In our test of r²SCAN on 31 insulators without moments, mostly simple and all bonded in three dimensions, the mean coefficient near 300 K was typically 9% from the measured one, and nine in ten were within 20%, while the seven whose axes were compared, all uniaxial, were typically 1 × 10⁻⁶/K off along an axis and 4 at worst, which a crystal that expands more may exceed."}, "notes": ["The phonons are frozen waves at 4 special wavevectors, in supercells of up to 64 atoms, with the crystal pulled and pushed by up to 0.8%.", "The modes and the stiffness are kept as at 0 K, so above 300 K a real crystal's coefficient usually rises further than these do.", "The full quasi-harmonic approximation, which lets the crystal soften as it swells and here, as a simplification, takes each frequency as a straight line in the strain, tends to overshoot in insulators.", "The listed modes are at the volume of 0 K, and their Grüneisen parameters are for pressure from all sides. A single mode's is less sure than a group's, above all at a low frequency.", "Left out are defects, melting and other changes of phase, and any anharmonicity beyond the modes' shift with strain.", "A mean coefficient is over the directions, and at one temperature unless a range is named. The bulk moduli are Reuss's bound. Those at 0 and 300 K are the static lattice's at those temperatures' volumes, so they have only the softening that comes from swelling. The modes are grouped by frequency, and their Grüneisen parameters are weighted by heat capacity. Those, the thermal pressures and any compliances are at the volume of 0 K with zero-point motion, and the mean coefficient is the thermal pressure over three times the modulus there.", "Wavevectors q are in the reciprocal axes of the conventional cell.", "The remaining notes are on the crystal's structure and ground state.", "The measured crystal that matches it was made under high pressure, and may be only metastable at normal pressure.", "The gap in r²SCAN is typically 20 to 30% too narrow, by our tests."], "caution": "Some of these results are doubtful; see the notes after them.", "values": {"mean_linear_expansion_at_300_K_1e-6_per_K": 8.3, "expansion_by_axis_at_300_K_1e-6_per_K": {"a": 14.1, "b": 4.6, "c": 8.1}, "principal_expansions_at_300_K_1e-6_per_K": [-0.1, 4.7, 20], "mean_linear_expansion_by_temperature_1e-6_per_K": {"100 K": 3.5, "200 K": 6.7, "300 K": 8.3, "400 K": 9.2, "500 K": 9.7, "700 K": 10.2, "1000 K": 10.6, "1300 K": null}, "mean_linear_expansion_from_300_to_1000_K_1e-6_per_K": 9.9, "fully_quasi_harmonic_expansion_at_300_K_1e-6_per_K": 8.6, "mean_gruneisen_parameter_at_300_K": 1.13, "mean_frequency_by_third_of_the_modes_cm-1": {"lowest": 222, "middle": 447, "highest": 827}, "gruneisen_parameter_by_third_of_the_modes": {"lowest": 1.7, "middle": 0.7, "highest": 0.5}, "part_of_mean_expansion_by_third_of_the_modes_1e-6_per_K": {"lowest": 5.8, "middle": 1.8, "highest": 0.6}, "thermal_pressure_at_300_K_MPa_per_K": 2.9, "zero_point_swelling_percent_of_volume": 0.87, "volume_at_300_K_Å3_per_atom": 10.45, "density_at_300_K_g_per_cm3": 3.5, "static_bulk_modulus_GPa": 119, "bulk_modulus_at_0_K_GPa": 116, "bulk_modulus_at_300_K_GPa": 115, "heat_capacity_at_constant_pressure_at_300_K_J_per_K_mol_atoms": 16.1, "specific_heat_at_300_K_J_per_g_K": 0.731, "calculated_wavevectors": [{"at": "q = (0, 0, 1/2)", "percent_of_zone": 25.0, "modes_as_cm-1_and_gruneisen_parameter": [[74, 1.2], [114, 0.8], [123, 2.1], [125, 1.6], [131, 2.1], [148, 4.0], [165, 1.7], [166, 3.1], [179, 1.61], [180, 2.5], [185, 2.55], [206, 1.18], [215, 2.94], [216, 1.12], [218, 0.98], [221, 1.15], [225, 2.26], [234, 2.01], [239, 1.76], [240, 1.8], [242, 1.03], [244, 1.65], [261, 0.87], [271, 1.13], [279, 1.63], [285, 1.2], [290, 1.23], [306, 1.66], [315, 0.95], [315, 0.81], [316, 0.81], [336, 1.17], [344, 0.87], [345, 1.0], [350, 0.69], [350, 0.68], [356, 1.21], [356, 0.93], [385, 0.76], [390, 0.91], [402, 0.76], [403, 0.87], [411, 0.1], [415, 0.84], [423, 0.77], [429, 0.91], [436, 0.67], [438, 0.67], [446, 0.42], [446, 0.72], [453, 0.62], [469, 0.3], [472, 0.56], [489, 0.91], [491, 0.95], [501, 0.55], [504, 0.51], [515, 0.53], [537, 0.52], [545, 0.72], [551, 0.58], [562, 0.44], [569, 0.51], [576, 0.64], [596, 0.22], [597, 0.3], [611, 0.63], [617, 0.45], [629, 0.39], [639, 0.33], [642, 0.4], [658, 0.53], [659, 0.53], [663, 0.16], [683, 0.84], [700, 0.57], [774, 1.08], [799, 0.97], [861, 0.88], [865, 1.0], [885, 0.65], [903, 0.58], [914, 0.49], [917, 0.33], [919, 0.32], [925, 0.48], [931, 0.47], [948, 0.47], [961, 0.45], [970, 0.57], [990, 0.16], [997, 0.12], [1030, 0.45], [1036, 0.43], [1068, 0.35], [1077, 0.48]]}, {"at": "q = (0, 1/2, 1/2)", "percent_of_zone": 25.0, "modes_as_cm-1_and_gruneisen_parameter": [[103, 3.0], [107, 2.8], [113, 1.1], [121, 1.8], [139, 1.1], [139, 1.6], [151, 1.8], [168, 4.1], [174, 3.4], [176, 1.44], [190, 1.86], [195, 1.68], [205, 1.79], [212, 0.66], [217, 1.69], [222, 1.7], [223, 1.44], [241, 1.75], [243, 1.78], [249, 1.71], [262, 1.76], [269, 2.38], [270, 1.11], [285, 1.32], [285, 1.18], [298, 1.4], [300, 0.83], [309, 1.21], [316, 1.42], [324, 1.23], [328, 0.8], [329, 1.18], [331, 0.84], [342, 1.23], [348, 0.69], [356, 1.16], [356, 0.7], [372, 0.84], [374, 0.89], [383, 0.7], [386, 0.6], [387, 0.56], [399, 0.41], [403, 0.76], [414, 0.68], [422, 0.53], [426, 0.91], [444, 0.55], [452, 0.38], [458, 0.79], [459, 0.61], [465, 0.58], [480, 0.53], [483, 0.58], [491, 0.76], [500, 0.36], [514, 0.54], [517, 0.83], [531, 0.79], [537, 0.43], [552, 0.61], [560, 0.7], [576, 0.53], [579, 0.65], [586, 0.21], [602, 0.79], [604, 0.37], [616, 0.38], [618, 0.42], [632, 0.58], [643, 0.33], [653, 0.25], [668, 0.04], [669, -0.05], [675, 0.45], [715, 1.26], [762, 0.98], [817, 1.09], [860, 0.87], [876, 0.94], [886, 0.54], [893, 0.67], [897, 0.6], [904, 0.51], [922, 0.4], [931, 0.36], [945, 0.43], [950, 0.48], [959, 0.43], [974, 0.18], [993, 0.3], [1005, 0.48], [1011, 0.23], [1058, 0.46], [1061, 0.31], [1069, 0.53]]}, {"at": "q = (1/2, 0, 1/2)", "percent_of_zone": 25.0, "modes_as_cm-1_and_gruneisen_parameter": [[106, 1.9], [119, 2.1], [123, 2.8], [144, 1.6], [146, 1.8], [153, 4.3], [163, 2.3], [167, 2.1], [173, 3.73], [178, 2.32], [182, 1.71], [183, 2.05], [185, 1.26], [204, 1.96], [205, 1.67], [226, 1.83], [231, 1.11], [233, 0.88], [233, 1.62], [236, 1.16], [254, 1.05], [254, 1.24], [255, 1.59], [271, 1.11], [278, 1.23], [291, 1.33], [296, 1.53], [309, 1.21], [313, 1.4], [315, 1.16], [319, 0.73], [322, 0.78], [333, 1.03], [342, 1.15], [346, 1.1], [359, 0.79], [372, 0.85], [376, 0.54], [378, 0.68], [380, 0.61], [390, 0.88], [405, 0.67], [417, 0.67], [422, 0.97], [423, 0.61], [433, 0.89], [437, 0.89], [445, 0.83], [450, 0.91], [450, 0.36], [457, 0.58], [459, 0.45], [466, 0.54], [468, 0.61], [474, 0.45], [482, 0.56], [516, 0.59], [525, 0.55], [526, 0.34], [540, 0.31], [549, 0.68], [561, 0.5], [568, 0.62], [586, 0.76], [588, 0.52], [596, 0.53], [602, 0.64], [622, 0.57], [627, 0.37], [640, 0.33], [643, 0.37], [651, 0.28], [653, 0.55], [671, 0.4], [680, 0.38], [740, 0.83], [773, 1.01], [825, 1.13], [844, 0.96], [871, 0.91], [883, 0.64], [894, 0.62], [902, 0.49], [915, 0.5], [931, 0.43], [931, 0.49], [938, 0.38], [947, 0.5], [963, 0.17], [968, 0.54], [988, 0.46], [1002, 0.16], [1003, 0.43], [1021, 0.26], [1066, 0.14], [1086, 0.57]]}, {"at": "q = (1/2, 1/2, 1/2)", "percent_of_zone": 25.0, "modes_as_cm-1_and_gruneisen_parameter": [[121, -0.8], [129, 2.2], [137, 6.4], [150, 4.3], [156, 2.2], [164, 1.9], [166, 1.4], [167, 1.8], [172, 1.26], [182, 1.0], [191, 1.62], [192, 1.38], [199, 1.55], [200, 1.39], [215, 1.04], [217, 1.69], [224, 2.44], [235, 2.19], [239, 1.26], [245, 1.44], [254, 1.63], [267, 1.47], [274, 1.14], [279, 0.92], [284, 1.17], [287, 1.26], [292, 1.4], [298, 1.36], [299, 1.16], [314, 1.53], [314, 1.06], [326, 1.04], [327, 0.77], [330, 1.34], [347, 0.9], [348, 1.08], [359, 0.91], [375, 0.6], [378, 0.76], [381, 0.77], [392, 0.75], [396, 0.76], [402, 0.07], [404, 0.9], [412, 0.73], [418, 0.63], [443, 0.72], [457, 0.37], [458, 0.58], [461, 0.53], [462, 0.43], [463, 0.55], [476, 0.86], [489, 0.63], [490, 0.53], [502, 0.6], [506, 0.58], [513, 0.6], [524, 0.59], [526, 0.48], [539, 0.44], [559, 0.67], [560, 0.7], [574, 0.5], [585, 0.39], [590, 0.55], [594, 0.35], [611, 0.47], [634, 0.4], [638, 0.38], [649, 0.35], [651, 0.43], [678, 0.58], [686, 0.83], [696, 0.5], [698, 0.52], [794, 1.06], [806, 1.0], [858, 0.92], [859, 0.93], [881, 0.72], [892, 0.64], [908, 0.32], [912, 0.46], [932, 0.56], [939, 0.57], [939, 0.48], [956, 0.51], [958, 0.1], [971, 0.27], [977, 0.47], [1001, 0.2], [1016, 0.55], [1042, 0.32], [1065, 0.21], [1068, 0.49]]}]}, "measured": ["Measured on CaSi2O5 (titanite structure, A2/a, C2/c): bulk modulus 178.2 GPa (isothermal, high-pressure phase, K' fixed at 4, high-pressure X-ray diffraction).", "Measured on CaSi2O5 (titanite A2/a, C2/c): bulk modulus 178.2 GPa (isothermal, A2/a phase stable above about 0.2 GPa, K' fixed at 4, high-pressure X-ray diffraction).", "Measured on CaSi2O5 (C2/c): bulk modulus 178.2 GPa (single crystal, single-crystal X-ray diffraction to 5.9 GPa).", "Measured on CaSi2O5 (C2/c): volume 10.00 Å³/atom (diffraction)."], "structure": {"cell": {"a": 6.52, "b": 7.243, "c": 7.55, "alpha": 69.52, "beta": 81.62, "gamma": 84.79}, "sites": [["Ca", "2i", 0.113, 0.5291, 0.2134], ["Ca", "2i", 0.318, 0.9587, 0.3202], ["Si", "1a", 0, 0, 0], ["Si", "1h", 0.5, 0.5, 0.5], ["Si", "2i", 0.1581, 0.1841, 0.5785], ["Si", "2i", 0.3, 0.7468, 0.778], ["Si", "2i", 0.3739, 0.3015, 0.93], ["O", "2i", 0.025, 0.8477, 0.2417], ["O", "2i", 0.0696, 0.199, 0.387], ["O", "2i", 0.1204, 0.8054, 0.9339], ["O", "2i", 0.2167, 0.496, 0.9002], ["O", "2i", 0.2496, 0.3998, 0.5386], ["O", "2i", 0.2537, 0.1002, 0.9853], ["O", "2i", 0.3263, 0.9985, 0.6338], ["O", "2i", 0.3846, 0.6893, 0.5809], ["O", "2i", 0.4499, 0.6573, 0.2554], ["O", "2i", 0.4779, 0.2761, 0.1231]], "relaxed_in": "r²SCAN", "starting_structure": "a measured one from the Crystallography Open Database"}, "ground_state": {"method": "r²SCAN", "program": "dft", "energy_above_hull_meV_per_atom": 62, "magnetic_order": "none"}, "notes_on_the_results": {"notes": ["As a check, a set that samples the zone more coarsely (one special wavevector, in a supercell of 64 atoms) gives a mean coefficient of 8.5 × 10⁻⁶/K and a mean Grüneisen parameter of 1.16, both at 300 K. In one direction the two sets' coefficients differ by up to 0.8 × 10⁻⁶/K. Both sets were chosen by the learned potentials PET-MAD and PET-OMat, which give 9.3 and 10.5 × 10⁻⁶/K for the mean coefficient at 300 K, on structures that the potentials relaxed and DFT didn't.", "By 1300 K its length in one direction has changed by over 1.7%, beyond which this first-order theory isn't trusted. At face value, and if the crystal stays solid, its mean coefficient is 10.7 × 10⁻⁶/K at 1300 K, which isn't counted as a result.", "In the coarser set of wavevectors, the Grüneisen parameters of the groups of modes differ by up to 0.04, and their mean frequencies by up to 1%.", "Modes with a negative Grüneisen parameter cancel under 1% of what the rest adds to the mean coefficient. In the coarser set that share is 0%.", "In so low a symmetry the expansion's principal directions needn't be the cell's axes. That of the lowest coefficient lies at 57° to a, 83° to b and 42° to c, and that of the highest at 34° to a, 88° to b and 52° to c. At the rate that holds at 300 K, α changes by +0.09°, β changes by −1.05° and γ changes by −0.03° for each 1000 K.", "In DFT the crystal has no imaginary mode at the wavevectors that were calculated for these numbers, near the volume that zero-point motion gives it. It is stable throughout the zone in the learned potentials PET-MAD and PET-OMat, on structures that the potentials relaxed and DFT didn't.", "A separate calculation of its harmonic spectrum, by frozen waves, found no imaginary mode at its own wavevectors."]}, "run_times": {"this_property": ["The learned potential PET-OMAD, relaxation, and quasi-harmonic phonons in supercells (32-atom unit cell): 9.5 min on 16 vCPUs (AMD EPYC).", "The learned potential PET-MAD, relaxation, and quasi-harmonic phonons in supercells (32-atom unit cell): 18 min on 16 vCPUs (AMD EPYC).", "The learned potential PET-OMat, relaxation, and quasi-harmonic phonons in supercells (32-atom unit cell): 14 min on 16 vCPUs (AMD EPYC).", "r²SCAN single point, 2548 runs: from 7 s (32 atoms, 72 k-points) to 40 s (64 atoms, 18 k-points) on 16 vCPUs, summing to 12 h.", "Together these used 208 vCPU-hours."]}}